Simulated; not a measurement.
{"material": "amorphous Al₀.₈Ge₀.₂O₁.₆ on 4H-SiC", "family": "amorphous insulators on GaN and silicon carbide", "design": {"channel": "4H-SiC", "host": "Al", "guest": "Ge", "share": 0.2, "nitrogen": 0}, "what": "one periodic stack of amorphous Al₀.₈Ge₀.₂O₁.₆ and 4H-SiC(0001), with two interfaces", "formula": "Al36C120Ge9H24O84Si120", "method": "Quenched from the melt with the learned potential PET-MAD, and partly relaxed in r²SCAN with the channel's inner planes held. The barriers use this stack's line-up, HSE06 edges for the channel, and dielectric-dependent PBE0 edges for the vibrating glass. The channel is two mirrored halves, whose backs are capped with hydrogen and face each other across a gap.", "check_against_measurements": {"summary": "Barriers for holes were compared with 18 photoemission values from three groups, mostly of simple oxides on GaN. A change of insulator within one group's values was 0.63 eV off, against 1.03 eV for predicting no change, but among the metal oxides alone it was hardly better than predicting no change. Barriers for electrons failed the same check (1.6 eV off, no better than no change), and oxynitrides, the interface's own dipole and the other properties are unchecked.", "properties": {"barrier for holes": {"bar": "missed, with an error in a change of 0.63 eV, where 0.5 was allowed and predicting no change gives 1.03", "least_change_taken_as_resolved": "0.65 eV"}}, "failed": {"barrier for electrons": "an error in a change of 1.63 eV, against a bar of 0.50 and 1.60 for predicting no change"}}, "known_limit": "Against 12 measured cases on GaN and SiC, ten of this method's conduction edges were within about 0.8 eV, as often high as low. MgO's was about 3 eV too low, and that of an oxide of Al and Ti 1.5 eV too high. So a change in the barrier for electrons between insulators was no better than predicting none.", "caveats": ["By our own rule, a cell is partly crystallised if its cations' strongest Bragg peak is over half a perfect crystal's. Glassy ones have 0.15 to 0.4 of it, and some lie between.", "The hybrid's gaps of these glasses can miss those of real films by about 2 eV either way. Silica's is 9.9 eV against a measured 8.9 (Afanas'ev and Stesmans, 2000), and MgO's barriers on GaN are 2.3 eV for holes and 0.1 for electrons, against a measured 1.2 and 2.8 (Supardan and colleagues, 2019)."], "against_photoemission": "This very pair wasn't compared. In the check's Al₂O₃ on 4H-SiC, the insulator's conduction edge over the channel's valence edge is 0.82 eV below one group's measured value, and the barrier for holes is 0.71 eV above one group's measured value. This design may miss by another amount.", "quench_ps": 13.8, "partly_crystallised": false, "strongest_bragg_peak_of_the_cations": 0.21, "barriers_ev": {"electrons": 1.275, "holes": 2.383}, "r2scan_gap_at_one_k_point_ev": 0.016, "largest_force_left_ev_angstrom": 0.077, "structure_from_learned_potential": {"lattice_angstrom": [[9.228, 5.328, 0.0], [-9.228, 5.328, 0.0], [0.0, 0.0, 45.56]], "sites_fractional": [["Si", 0.9966, 0.5013, 0.6021], ["Si", 0.1572, 0.8303, 0.6043], ["Si", 0.9986, 0.0008, 0.6005], ["Si", 0.1692, 0.3388, 0.6029], ["Si", 0.3359, 0.6672, 0.6017], ["Si", 0.3327, 0.1737, 0.6046], ["Si", 0.5036, 0.5028, 0.6013], ["Si", 0.6648, 0.8378, 0.6026], ["Si", 0.4982, 0.0002, 0.6021], ["Si", 0.6626, 0.3291, 0.6014], ["Si", 0.8339, 0.6701, 0.6024], ["Si", 0.8306, 0.1654, 0.5998], ["C", 0.1667, 0.6679, 0.5889], ["C", 0.3293, 0.0012, 0.5907], ["C", 0.1663, 0.1701, 0.5885], ["C", 0.3344, 0.5016, 0.5872], ["C", 0.499, 0.835, 0.5877], ["C", 0.4993, 0.3333, 0.5875], ["C", 0.6679, 0.6721, 0.5885], ["C", 0.8312, 0.9998, 0.5868], ["C", 0.6639, 0.1648, 0.5867], ["C", 0.8296, 0.5, 0.5881], ["C", 0.9985, 0.8341, 0.5871], ["C", 0.9998, 0.3346, 0.5885], ["Si", 0.1668, 0.6673, 0.5471], ["Si", 0.3321, 0.0003, 0.5478], ["Si", 0.1672, 0.1678, 0.547], ["Si", 0.3332, 0.5, 0.5464], ["Si", 0.4999, 0.8335, 0.5465], ["Si", 0.4995, 0.3329, 0.5466], ["Si", 0.6671, 0.6679, 0.5468], ["Si", 0.8326, 0.9994, 0.546], ["Si", 0.6658, 0.1661, 0.5459], ["Si", 0.8324, 0.5001, 0.5467], ["Si", 1.0, 0.8332, 0.5464], ["Si", 0.0005, 0.3338, 0.5467], ["C", 0.1667, 0.5, 0.5325], ["C", 0.3333, 0.8333, 0.5325], ["C", 0.1667, 1.0, 0.5325], ["C", 0.3333, 0.3333, 0.5325], ["C", 0.5, 0.6667, 0.5325], ["C", 0.5, 0.1667, 0.5325], ["C", 0.6667, 0.5, 0.5325], ["C", 0.8333, 0.8333, 0.5325], ["C", 0.6667, 1.0, 0.5325], ["C", 0.8333, 0.3333, 0.5325], ["C", 0.0, 0.6667, 0.5325], ["C", 0.0, 0.1667, 0.5325], ["Si", 0.1667, 0.5, 0.491], ["Si", 0.3333, 0.8333, 0.491], ["Si", 0.1667, 1.0, 0.491], ["Si", 0.3333, 0.3333, 0.491], ["Si", 0.5, 0.6667, 0.491], ["Si", 0.5, 0.1667, 0.491], ["Si", 0.6667, 0.5, 0.491], ["Si", 0.8333, 0.8333, 0.491], ["Si", 0.6667, 1.0, 0.491], ["Si", 0.8333, 0.3333, 0.491], ["Si", 0.0, 0.6667, 0.491], ["Si", 0.0, 0.1667, 0.491], ["C", 0.1667, 0.6667, 0.4771], ["C", 0.3333, 0.0, 0.4771], ["C", 0.1667, 0.1667, 0.4771], ["C", 0.3333, 0.5, 0.4771], ["C", 0.5, 0.8333, 0.4771], ["C", 0.5, 0.3333, 0.4771], ["C", 0.6667, 0.6667, 0.4771], ["C", 0.8333, 0.0, 0.4771], ["C", 0.6667, 0.1667, 0.4771], ["C", 0.8333, 0.5, 0.4771], ["C", 0.0, 0.8333, 0.4771], ["C", 0.0, 0.3333, 0.4771], ["Si", 0.1667, 0.6667, 0.4357], ["Si", 0.3333, 0.0, 0.4357], ["Si", 0.1667, 0.1667, 0.4357], ["Si", 0.3333, 0.5, 0.4357], ["Si", 0.5, 0.8333, 0.4357], ["Si", 0.5, 0.3333, 0.4357], ["Si", 0.6667, 0.6667, 0.4357], ["Si", 0.8333, 0.0, 0.4357], ["Si", 0.6667, 0.1667, 0.4357], ["Si", 0.8333, 0.5, 0.4357], ["Si", 0.0, 0.8333, 0.4357], ["Si", 0.0, 0.3333, 0.4357], ["C", 1.0, 0.5, 0.422], ["C", 0.1667, 0.8333, 0.422], ["C", 0.0, 0.0, 0.422], ["C", 0.1667, 0.3333, 0.422], ["C", 0.3333, 0.6667, 0.422], ["C", 0.3333, 0.1667, 0.422], ["C", 0.5, 0.5, 0.422], ["C", 0.6667, 0.8333, 0.422], ["C", 0.5, 1.0, 0.422], ["C", 0.6667, 0.3333, 0.422], ["C", 0.8333, 0.6667, 0.422], ["C", 0.8333, 0.1667, 0.422], ["Si", 1.0, 0.5, 0.3804], ["Si", 0.1667, 0.8333, 0.3804], ["Si", 0.0, 0.0, 0.3804], ["Si", 0.1667, 0.3333, 0.3804], ["Si", 0.3333, 0.6667, 0.3804], ["Si", 0.3333, 0.1667, 0.3804], ["Si", 0.5, 0.5, 0.3804], ["Si", 0.6667, 0.8333, 0.3804], ["Si", 0.5, 1.0, 0.3804], ["Si", 0.6667, 0.3333, 0.3804], ["Si", 0.8333, 0.6667, 0.3804], ["Si", 0.8333, 0.1667, 0.3804], ["C", 0.1667, 0.6667, 0.3666], ["C", 0.3333, 0.0, 0.3666], ["C", 0.1667, 0.1667, 0.3666], ["C", 0.3333, 0.5, 0.3666], ["C", 0.5, 0.8333, 0.3666], ["C", 0.5, 0.3333, 0.3666], ["C", 0.6667, 0.6667, 0.3666], ["C", 0.8333, 0.0, 0.3666], ["C", 0.6667, 0.1667, 0.3666], ["C", 0.8333, 0.5, 0.3666], ["C", 0.0, 0.8333, 0.3666], ["C", 0.0, 0.3333, 0.3666], ["H", 0.1667, 0.6667, 0.3431], ["H", 0.3333, 0.0, 0.3431], ["H", 0.1667, 0.1667, 0.3431], ["H", 0.3333, 0.5, 0.3431], ["H", 0.5, 0.8333, 0.3431], ["H", 0.5, 0.3333, 0.3431], ["H", 0.6667, 0.6667, 0.3431], ["H", 0.8333, 0.0, 0.3431], ["H", 0.6667, 0.1667, 0.3431], ["H", 0.8333, 0.5, 0.3431], ["H", 0.0, 0.8333, 0.3431], ["H", 0.0, 0.3333, 0.3431], ["Si", 0.0014, 0.5066, 0.0009], ["Si", 0.1666, 0.8336, 0.9998], ["Si", 0.0031, 0.9984, 0.001], ["Si", 0.1625, 0.334, 0.0001], ["Si", 0.3358, 0.6728, 0.9985], ["Si", 0.3357, 0.1711, 0.9983], ["Si", 0.5025, 0.5047, 0.9986], ["Si", 0.6695, 0.838, 0.0001], ["Si", 0.5078, 0.0054, 0.9981], ["Si", 0.6777, 0.3423, 0.9969], ["Si", 0.8339, 0.6745, 0.0014], ["Si", 0.837, 0.1684, 0.0006], ["C", 0.1703, 0.6703, 0.0143], ["C", 0.3372, 0.0034, 0.012], ["C", 0.1681, 0.1689, 0.0141], ["C", 0.333, 0.5016, 0.0123], ["C", 0.5034, 0.8376, 0.0136], ["C", 0.5048, 0.337, 0.0117], ["C", 0.6661, 0.6705, 0.0145], ["C", 0.8365, 0.0014, 0.0142], ["C", 0.6714, 0.1725, 0.0131], ["C", 0.8346, 0.5074, 0.0143], ["C", 0.0018, 0.8349, 0.0153], ["C", 0.9999, 0.3365, 0.0144], ["Si", 0.1677, 0.6675, 0.0551], ["Si", 0.3344, 0.0008, 0.0541], ["Si", 0.1671, 0.1671, 0.0551], ["Si", 0.3332, 0.5003, 0.0543], ["Si", 0.5004, 0.8341, 0.0548], ["Si", 0.5012, 0.3338, 0.0539], ["Si", 0.6662, 0.6671, 0.0554], ["Si", 0.8336, 1.0, 0.0553], ["Si", 0.6672, 0.168, 0.0545], ["Si", 0.833, 0.501, 0.0551], ["Si", 0.0003, 0.8333, 0.0558], ["Si", 0.9999, 0.3337, 0.0553], ["C", 0.1667, 0.5, 0.069], ["C", 0.3333, 0.8333, 0.069], ["C", 0.1667, 1.0, 0.069], ["C", 0.3333, 0.3333, 0.069], ["C", 0.5, 0.6667, 0.069], ["C", 0.5, 0.1667, 0.069], ["C", 0.6667, 0.5, 0.069], ["C", 0.8333, 0.8333, 0.069], ["C", 0.6667, 1.0, 0.069], ["C", 0.8333, 0.3333, 0.069], ["C", 0.0, 0.6667, 0.069], ["C", 0.0, 0.1667, 0.069], ["Si", 0.1667, 0.5, 0.1105], ["Si", 0.3333, 0.8333, 0.1105], ["Si", 0.1667, 1.0, 0.1105], ["Si", 0.3333, 0.3333, 0.1105], ["Si", 0.5, 0.6667, 0.1105], ["Si", 0.5, 0.1667, 0.1105], ["Si", 0.6667, 0.5, 0.1105], ["Si", 0.8333, 0.8333, 0.1105], ["Si", 0.6667, 1.0, 0.1105], ["Si", 0.8333, 0.3333, 0.1105], ["Si", 0.0, 0.6667, 0.1105], ["Si", 0.0, 0.1667, 0.1105], ["C", 0.1667, 0.6667, 0.1244], ["C", 0.3333, 0.0, 0.1244], ["C", 0.1667, 0.1667, 0.1244], ["C", 0.3333, 0.5, 0.1244], ["C", 0.5, 0.8333, 0.1244], ["C", 0.5, 0.3333, 0.1244], ["C", 0.6667, 0.6667, 0.1244], ["C", 0.8333, 0.0, 0.1244], ["C", 0.6667, 0.1667, 0.1244], ["C", 0.8333, 0.5, 0.1244], ["C", 0.0, 0.8333, 0.1244], ["C", 0.0, 0.3333, 0.1244], ["Si", 0.1667, 0.6667, 0.1658], ["Si", 0.3333, 0.0, 0.1658], ["Si", 0.1667, 0.1667, 0.1658], ["Si", 0.3333, 0.5, 0.1658], ["Si", 0.5, 0.8333, 0.1658], ["Si", 0.5, 0.3333, 0.1658], ["Si", 0.6667, 0.6667, 0.1658], ["Si", 0.8333, 0.0, 0.1658], ["Si", 0.6667, 0.1667, 0.1658], ["Si", 0.8333, 0.5, 0.1658], ["Si", 0.0, 0.8333, 0.1658], ["Si", 0.0, 0.3333, 0.1658], ["C", 1.0, 0.5, 0.1795], ["C", 0.1667, 0.8333, 0.1795], ["C", 0.0, 0.0, 0.1795], ["C", 0.1667, 0.3333, 0.1795], ["C", 0.3333, 0.6667, 0.1795], ["C", 0.3333, 0.1667, 0.1795], ["C", 0.5, 0.5, 0.1795], ["C", 0.6667, 0.8333, 0.1795], ["C", 0.5, 1.0, 0.1795], ["C", 0.6667, 0.3333, 0.1795], ["C", 0.8333, 0.6667, 0.1795], ["C", 0.8333, 0.1667, 0.1795], ["Si", 1.0, 0.5, 0.2211], ["Si", 0.1667, 0.8333, 0.2211], ["Si", 0.0, 0.0, 0.2211], ["Si", 0.1667, 0.3333, 0.2211], ["Si", 0.3333, 0.6667, 0.2211], ["Si", 0.3333, 0.1667, 0.2211], ["Si", 0.5, 0.5, 0.2211], ["Si", 0.6667, 0.8333, 0.2211], ["Si", 0.5, 1.0, 0.2211], ["Si", 0.6667, 0.3333, 0.2211], ["Si", 0.8333, 0.6667, 0.2211], ["Si", 0.8333, 0.1667, 0.2211], ["C", 0.1667, 0.6667, 0.2349], ["C", 0.3333, 0.0, 0.2349], ["C", 0.1667, 0.1667, 0.2349], ["C", 0.3333, 0.5, 0.2349], ["C", 0.5, 0.8333, 0.2349], ["C", 0.5, 0.3333, 0.2349], ["C", 0.6667, 0.6667, 0.2349], ["C", 0.8333, 0.0, 0.2349], ["C", 0.6667, 0.1667, 0.2349], ["C", 0.8333, 0.5, 0.2349], ["C", 0.0, 0.8333, 0.2349], ["C", 0.0, 0.3333, 0.2349], ["H", 0.1667, 0.6667, 0.2584], ["H", 0.3333, 0.0, 0.2584], ["H", 0.1667, 0.1667, 0.2584], ["H", 0.3333, 0.5, 0.2584], ["H", 0.5, 0.8333, 0.2584], ["H", 0.5, 0.3333, 0.2584], ["H", 0.6667, 0.6667, 0.2584], ["H", 0.8333, 0.0, 0.2584], ["H", 0.6667, 0.1667, 0.2584], ["H", 0.8333, 0.5, 0.2584], ["H", 0.0, 0.8333, 0.2584], ["H", 0.0, 0.3333, 0.2584], ["O", 0.3597, 0.4777, 0.6849], ["O", 0.5822, 0.533, 0.8061], ["O", 0.3398, 0.7465, 0.6858], ["O", 0.3421, 0.6866, 0.9637], ["Al", 0.8663, 0.4536, 0.9376], ["O", 0.6546, 0.3006, 0.6368], ["O", 0.4322, 0.4533, 0.867], ["O", 0.9332, 0.7062, 0.8686], ["O", 0.7934, 0.3024, 0.6831], ["O", 0.1307, 0.6338, 0.8655], ["O", 0.8403, 0.1519, 0.9647], ["Ge", 0.8531, 0.6404, 0.8302], ["Al", 0.0044, 0.8043, 0.9426], ["O", 0.0639, 0.1661, 0.9185], ["Al", 0.0652, 0.6327, 0.7812], ["O", 0.0894, 0.4561, 0.6855], ["Al", 0.1328, 0.7969, 0.8841], ["Ge", 0.2071, 0.9624, 0.7135], ["O", 0.5958, 0.6407, 0.7431], ["Al", 0.6975, 0.951, 0.8618], ["O", 0.4709, 0.9046, 0.7377], ["Al", 0.7715, 0.1027, 0.7133], ["O", 0.1649, 0.7851, 0.725], ["O", 0.9437, 0.5049, 0.7521], ["Al", 0.3759, 0.755, 0.9282], ["O", 0.1691, 0.2294, 0.7093], ["O", 0.2965, 0.5847, 0.8232], ["O", 0.1453, 0.0136, 0.746], ["O", 0.8377, 0.9572, 0.8815], ["O", 0.0476, 0.1171, 0.7799], ["O", 0.6301, 0.0225, 0.6843], ["O", 0.1091, 0.9483, 0.6835], ["O", 0.983, 0.9935, 0.6358], ["O", 0.9442, 0.6301, 0.6895], ["O", 0.0171, 0.9915, 0.9649], ["O", 0.2678, 0.9581, 0.8646], ["O", 0.9439, 0.2545, 0.7315], ["Al", 0.8673, 0.2177, 0.8214], ["Al", 0.4458, 0.7589, 0.8208], ["O", 0.0653, 0.9053, 0.909], ["O", 0.1443, 0.4121, 0.8689], ["Al", 0.9374, 0.4735, 0.6731], ["O", 0.5748, 0.8021, 0.7924], ["O", 0.9975, 0.5398, 0.8143], ["Al", 0.2445, 0.3304, 0.8606], ["O", 0.7885, 0.1576, 0.9152], ["O", 0.153, 0.1371, 0.8663], ["O", 0.5143, 0.0018, 0.6384], ["Al", 0.6641, 0.6791, 0.9465], ["Ge", 0.7395, 0.8, 0.7166], ["O", 0.1935, 0.3621, 0.6388], ["O", 0.5545, 0.8668, 0.9165], ["O", 0.6655, 0.8612, 0.639], ["O", 0.5227, 0.5308, 0.9635], ["Ge", 0.4956, 0.0749, 0.7413], ["Al", 0.0198, 0.9185, 0.7795], ["Al", 0.8502, 0.3089, 0.7543], ["Al", 0.5143, 0.8414, 0.6664], ["Al", 0.013, 0.025, 0.8919], ["Al", 0.639, 0.6783, 0.7815], ["Al", 0.0447, 0.2829, 0.6989], ["O", 0.0019, 0.7476, 0.7714], ["O", 0.2495, 0.7535, 0.7817], ["O", 0.1768, 0.9749, 0.8082], ["Al", 0.3164, 0.7519, 0.7252], ["O", 0.2821, 0.3428, 0.7648], ["O", 0.3489, 0.5992, 0.9058], ["O", 0.1347, 0.3053, 0.9642], ["Al", 0.2518, 0.0937, 0.8399], ["O", 0.7459, 0.3895, 0.9022], ["O", 0.2922, 0.2878, 0.8249], ["O", 0.1441, 0.8248, 0.965], ["O", 0.8161, 0.1473, 0.6359], ["Al", 0.6688, 0.0093, 0.9404], ["Al", 0.5131, 0.4061, 0.8355], ["Al", 0.4994, 0.6297, 0.884], ["O", 0.6821, 0.1935, 0.735], ["O", 0.8557, 0.305, 0.8522], ["Al", 0.4553, 0.0387, 0.8532], ["O", 0.0055, 0.4175, 0.9176], ["Ge", 0.1183, 0.509, 0.837], ["O", 0.992, 0.5013, 0.6371], ["O", 0.9951, 0.5067, 0.9663], ["O", 0.8383, 0.6747, 0.638], ["O", 0.1255, 0.8141, 0.6393], ["Al", 0.263, 0.5668, 0.6693], ["O", 0.5734, 0.7478, 0.6961], ["O", 0.5329, 0.0098, 0.9631], ["O", 0.334, 0.2029, 0.6397], ["O", 0.0597, 0.3309, 0.8153], ["O", 0.43, 0.0873, 0.7751], ["O", 0.6804, 0.8432, 0.9633], ["Ge", 0.6797, 0.1688, 0.6569], ["O", 0.7617, 0.9592, 0.7372], ["Al", 0.3145, 0.9285, 0.7945], ["O", 0.7095, 0.362, 0.9621], ["Al", 0.1621, 0.5493, 0.8971], ["O", 0.8306, 0.7058, 0.9652], ["Al", 0.752, 0.9711, 0.786], ["O", 0.454, 0.202, 0.8424], ["O", 0.2159, 0.7409, 0.9125], ["Al", 0.9667, 0.2501, 0.9339], ["Ge", 0.7805, 0.5695, 0.8911], ["O", 0.9027, 0.1177, 0.6855], ["O", 0.3592, 0.6741, 0.6375], ["O", 0.696, 0.5045, 0.8543], ["O", 0.3037, 0.5913, 0.7347], ["Al", 0.3533, 0.3658, 0.6544], ["Al", 0.1568, 0.1594, 0.95], ["O", 0.8042, 0.1847, 0.7845], ["Al", 0.8448, 0.9862, 0.6576], ["O", 0.8359, 0.8412, 0.6801], ["Al", 0.1813, 0.2927, 0.797], ["O", 0.5479, 0.7689, 0.8559], ["O", 0.6576, 0.6368, 0.9068], ["Ge", 0.1591, 0.1895, 0.7457], ["O", 0.6144, 0.0687, 0.8701], ["O", 0.3175, 0.178, 0.9629], ["O", 0.7771, 0.0264, 0.8261], ["O", 0.866, 0.759, 0.7302], ["O", 0.4254, 0.9179, 0.8239], ["O", 0.3906, 0.0943, 0.7128], ["Al", 0.9635, 0.671, 0.7314], ["O", 0.8256, 0.8484, 0.7861], ["Al", 0.4459, 0.5885, 0.7178], ["Al", 0.7587, 0.2431, 0.8844], ["Ge", 0.9735, 0.7886, 0.6645], ["O", 0.5054, 0.4986, 0.6363], ["O", 0.9075, 0.6286, 0.9225]]}, "structure_after_r2scan": {"lattice_angstrom": [[9.228, 5.328, 0.0], [-9.228, 5.328, 0.0], [0.0, 0.0, 45.56]], "sites_fractional": [["Si", 0.9972, 0.4981, 0.6024], ["Si", 0.1571, 0.8276, 0.6043], ["Si", 0.9984, 0.9992, 0.6008], ["Si", 0.1696, 0.3376, 0.6024], ["Si", 0.3372, 0.6656, 0.6019], ["Si", 0.3324, 0.1699, 0.6042], ["Si", 0.5035, 0.4999, 0.6015], ["Si", 0.6649, 0.8347, 0.6026], ["Si", 0.4981, 0.9995, 0.6018], ["Si", 0.6638, 0.3268, 0.6019], ["Si", 0.834, 0.6666, 0.6023], ["Si", 0.8299, 0.1626, 0.6001], ["C", 0.1664, 0.6644, 0.589], ["C", 0.3275, 0.9974, 0.5903], ["C", 0.1653, 0.1673, 0.5883], ["C", 0.3343, 0.4994, 0.5869], ["C", 0.4986, 0.8328, 0.5878], ["C", 0.4991, 0.33, 0.5875], ["C", 0.6668, 0.6682, 0.5884], ["C", 0.8303, 0.9969, 0.5868], ["C", 0.6636, 0.1624, 0.5864], ["C", 0.8298, 0.4967, 0.5882], ["C", 0.9975, 0.8316, 0.5871], ["C", 0.9989, 0.3311, 0.5883], ["Si", 0.1672, 0.667, 0.5472], ["Si", 0.3322, 1.0, 0.5476], ["Si", 0.1673, 0.1676, 0.5469], ["Si", 0.3338, 0.5002, 0.5463], ["Si", 0.5003, 0.8336, 0.5465], ["Si", 0.5001, 0.3329, 0.5466], ["Si", 0.6674, 0.6677, 0.5468], ["Si", 0.8329, 0.9993, 0.5461], ["Si", 0.6663, 0.1664, 0.5459], ["Si", 0.8328, 0.4998, 0.5468], ["Si", 0.0002, 0.8333, 0.5464], ["Si", 0.0006, 0.3334, 0.5467], ["C", 0.1667, 0.5, 0.5325], ["C", 0.3333, 0.8333, 0.5325], ["C", 0.1667, 1.0, 0.5325], ["C", 0.3333, 0.3333, 0.5325], ["C", 0.5, 0.6667, 0.5325], ["C", 0.5, 0.1667, 0.5325], ["C", 0.6667, 0.5, 0.5325], ["C", 0.8333, 0.8333, 0.5325], ["C", 0.6667, 1.0, 0.5325], ["C", 0.8333, 0.3333, 0.5325], ["C", 0.0, 0.6667, 0.5325], ["C", 0.0, 0.1667, 0.5325], ["Si", 0.1667, 0.5, 0.491], ["Si", 0.3333, 0.8333, 0.491], ["Si", 0.1667, 1.0, 0.491], ["Si", 0.3333, 0.3333, 0.491], ["Si", 0.5, 0.6667, 0.491], ["Si", 0.5, 0.1667, 0.491], ["Si", 0.6667, 0.5, 0.491], ["Si", 0.8333, 0.8333, 0.491], ["Si", 0.6667, 1.0, 0.491], ["Si", 0.8333, 0.3333, 0.491], ["Si", 0.0, 0.6667, 0.491], ["Si", 0.0, 0.1667, 0.491], ["C", 0.1667, 0.6667, 0.4771], ["C", 0.3333, 0.0, 0.4771], ["C", 0.1667, 0.1667, 0.4771], ["C", 0.3333, 0.5, 0.4771], ["C", 0.5, 0.8333, 0.4771], ["C", 0.5, 0.3333, 0.4771], ["C", 0.6667, 0.6667, 0.4771], ["C", 0.8333, 0.0, 0.4771], ["C", 0.6667, 0.1667, 0.4771], ["C", 0.8333, 0.5, 0.4771], ["C", 0.0, 0.8333, 0.4771], ["C", 0.0, 0.3333, 0.4771], ["Si", 0.1667, 0.6667, 0.4357], ["Si", 0.3333, 0.0, 0.4357], ["Si", 0.1667, 0.1667, 0.4357], ["Si", 0.3333, 0.5, 0.4357], ["Si", 0.5, 0.8333, 0.4357], ["Si", 0.5, 0.3333, 0.4357], ["Si", 0.6667, 0.6667, 0.4357], ["Si", 0.8333, 0.0, 0.4357], ["Si", 0.6667, 0.1667, 0.4357], ["Si", 0.8333, 0.5, 0.4357], ["Si", 0.0, 0.8333, 0.4357], ["Si", 0.0, 0.3333, 0.4357], ["C", 1.0, 0.5, 0.422], ["C", 0.1667, 0.8333, 0.422], ["C", 0.0, 0.0, 0.422], ["C", 0.1667, 0.3333, 0.422], ["C", 0.3333, 0.6667, 0.422], ["C", 0.3333, 0.1667, 0.422], ["C", 0.5, 0.5, 0.422], ["C", 0.6667, 0.8333, 0.422], ["C", 0.5, 1.0, 0.422], ["C", 0.6667, 0.3333, 0.422], ["C", 0.8333, 0.6667, 0.422], ["C", 0.8333, 0.1667, 0.422], ["Si", 1.0, 0.5, 0.3804], ["Si", 0.1667, 0.8333, 0.3804], ["Si", 0.0, 0.0, 0.3804], ["Si", 0.1667, 0.3333, 0.3804], ["Si", 0.3333, 0.6667, 0.3804], ["Si", 0.3333, 0.1667, 0.3804], ["Si", 0.5, 0.5, 0.3804], ["Si", 0.6667, 0.8333, 0.3804], ["Si", 0.5, 1.0, 0.3804], ["Si", 0.6667, 0.3333, 0.3804], ["Si", 0.8333, 0.6667, 0.3804], ["Si", 0.8333, 0.1667, 0.3804], ["C", 0.1667, 0.6667, 0.3666], ["C", 0.3333, 0.0, 0.3666], ["C", 0.1667, 0.1667, 0.3666], ["C", 0.3333, 0.5, 0.3666], ["C", 0.5, 0.8333, 0.3666], ["C", 0.5, 0.3333, 0.3666], ["C", 0.6667, 0.6667, 0.3666], ["C", 0.8333, 0.0, 0.3666], ["C", 0.6667, 0.1667, 0.3666], ["C", 0.8333, 0.5, 0.3666], ["C", 0.0, 0.8333, 0.3666], ["C", 0.0, 0.3333, 0.3666], ["H", 0.1667, 0.6667, 0.3431], ["H", 0.3333, 0.0, 0.3431], ["H", 0.1667, 0.1667, 0.3431], ["H", 0.3333, 0.5, 0.3431], ["H", 0.5, 0.8333, 0.3431], ["H", 0.5, 0.3333, 0.3431], ["H", 0.6667, 0.6667, 0.3431], ["H", 0.8333, 0.0, 0.3431], ["H", 0.6667, 0.1667, 0.3431], ["H", 0.8333, 0.5, 0.3431], ["H", 0.0, 0.8333, 0.3431], ["H", 0.0, 0.3333, 0.3431], ["Si", 0.0014, 0.5057, 0.0009], ["Si", 0.1666, 0.8324, 0.9997], ["Si", 0.0023, 0.9969, 0.001], ["Si", 0.1618, 0.332, 0.9997], ["Si", 0.3359, 0.6713, 0.9985], ["Si", 0.3356, 0.1696, 0.9982], ["Si", 0.5019, 0.5026, 0.9988], ["Si", 0.6687, 0.8358, 0.0001], ["Si", 0.5066, 0.0027, 0.998], ["Si", 0.6764, 0.3389, 0.9976], ["Si", 0.8335, 0.672, 0.0015], ["Si", 0.8359, 0.1663, 0.0006], ["C", 0.1699, 0.6685, 0.0143], ["C", 0.3365, 0.0014, 0.0118], ["C", 0.1675, 0.1673, 0.0141], ["C", 0.3317, 0.4992, 0.0122], ["C", 0.5024, 0.8349, 0.0136], ["C", 0.5036, 0.3346, 0.0119], ["C", 0.6655, 0.6684, 0.0144], ["C", 0.8353, 0.9993, 0.0141], ["C", 0.6694, 0.1689, 0.0132], ["C", 0.8333, 0.5048, 0.0144], ["C", 0.0009, 0.8328, 0.0152], ["C", 0.9989, 0.3348, 0.014], ["Si", 0.1679, 0.6676, 0.0551], ["Si", 0.3346, 0.0007, 0.0541], ["Si", 0.1673, 0.1672, 0.0551], ["Si", 0.3331, 0.5, 0.0543], ["Si", 0.5007, 0.834, 0.0548], ["Si", 0.5012, 0.3337, 0.054], ["Si", 0.6665, 0.6672, 0.0553], ["Si", 0.8337, 0.9998, 0.0553], ["Si", 0.6672, 0.1676, 0.0546], ["Si", 0.8333, 0.5011, 0.0552], ["Si", 0.0005, 0.8332, 0.0557], ["Si", 0.0001, 0.3338, 0.0552], ["C", 0.1667, 0.5, 0.069], ["C", 0.3333, 0.8333, 0.069], ["C", 0.1667, 1.0, 0.069], ["C", 0.3333, 0.3333, 0.069], ["C", 0.5, 0.6667, 0.069], ["C", 0.5, 0.1667, 0.069], ["C", 0.6667, 0.5, 0.069], ["C", 0.8333, 0.8333, 0.069], ["C", 0.6667, 1.0, 0.069], ["C", 0.8333, 0.3333, 0.069], ["C", 0.0, 0.6667, 0.069], ["C", 0.0, 0.1667, 0.069], ["Si", 0.1667, 0.5, 0.1105], ["Si", 0.3333, 0.8333, 0.1105], ["Si", 0.1667, 1.0, 0.1105], ["Si", 0.3333, 0.3333, 0.1105], ["Si", 0.5, 0.6667, 0.1105], ["Si", 0.5, 0.1667, 0.1105], ["Si", 0.6667, 0.5, 0.1105], ["Si", 0.8333, 0.8333, 0.1105], ["Si", 0.6667, 1.0, 0.1105], ["Si", 0.8333, 0.3333, 0.1105], ["Si", 0.0, 0.6667, 0.1105], ["Si", 0.0, 0.1667, 0.1105], ["C", 0.1667, 0.6667, 0.1244], ["C", 0.3333, 0.0, 0.1244], ["C", 0.1667, 0.1667, 0.1244], ["C", 0.3333, 0.5, 0.1244], ["C", 0.5, 0.8333, 0.1244], ["C", 0.5, 0.3333, 0.1244], ["C", 0.6667, 0.6667, 0.1244], ["C", 0.8333, 0.0, 0.1244], ["C", 0.6667, 0.1667, 0.1244], ["C", 0.8333, 0.5, 0.1244], ["C", 0.0, 0.8333, 0.1244], ["C", 0.0, 0.3333, 0.1244], ["Si", 0.1667, 0.6667, 0.1658], ["Si", 0.3333, 0.0, 0.1658], ["Si", 0.1667, 0.1667, 0.1658], ["Si", 0.3333, 0.5, 0.1658], ["Si", 0.5, 0.8333, 0.1658], ["Si", 0.5, 0.3333, 0.1658], ["Si", 0.6667, 0.6667, 0.1658], ["Si", 0.8333, 0.0, 0.1658], ["Si", 0.6667, 0.1667, 0.1658], ["Si", 0.8333, 0.5, 0.1658], ["Si", 0.0, 0.8333, 0.1658], ["Si", 0.0, 0.3333, 0.1658], ["C", 1.0, 0.5, 0.1795], ["C", 0.1667, 0.8333, 0.1795], ["C", 0.0, 0.0, 0.1795], ["C", 0.1667, 0.3333, 0.1795], ["C", 0.3333, 0.6667, 0.1795], ["C", 0.3333, 0.1667, 0.1795], ["C", 0.5, 0.5, 0.1795], ["C", 0.6667, 0.8333, 0.1795], ["C", 0.5, 1.0, 0.1795], ["C", 0.6667, 0.3333, 0.1795], ["C", 0.8333, 0.6667, 0.1795], ["C", 0.8333, 0.1667, 0.1795], ["Si", 1.0, 0.5, 0.2211], ["Si", 0.1667, 0.8333, 0.2211], ["Si", 0.0, 0.0, 0.2211], ["Si", 0.1667, 0.3333, 0.2211], ["Si", 0.3333, 0.6667, 0.2211], ["Si", 0.3333, 0.1667, 0.2211], ["Si", 0.5, 0.5, 0.2211], ["Si", 0.6667, 0.8333, 0.2211], ["Si", 0.5, 1.0, 0.2211], ["Si", 0.6667, 0.3333, 0.2211], ["Si", 0.8333, 0.6667, 0.2211], ["Si", 0.8333, 0.1667, 0.2211], ["C", 0.1667, 0.6667, 0.2349], ["C", 0.3333, 0.0, 0.2349], ["C", 0.1667, 0.1667, 0.2349], ["C", 0.3333, 0.5, 0.2349], ["C", 0.5, 0.8333, 0.2349], ["C", 0.5, 0.3333, 0.2349], ["C", 0.6667, 0.6667, 0.2349], ["C", 0.8333, 0.0, 0.2349], ["C", 0.6667, 0.1667, 0.2349], ["C", 0.8333, 0.5, 0.2349], ["C", 0.0, 0.8333, 0.2349], ["C", 0.0, 0.3333, 0.2349], ["H", 0.1667, 0.6667, 0.2584], ["H", 0.3333, 0.0, 0.2584], ["H", 0.1667, 0.1667, 0.2584], ["H", 0.3333, 0.5, 0.2584], ["H", 0.5, 0.8333, 0.2584], ["H", 0.5, 0.3333, 0.2584], ["H", 0.6667, 0.6667, 0.2584], ["H", 0.8333, 0.0, 0.2584], ["H", 0.6667, 0.1667, 0.2584], ["H", 0.8333, 0.5, 0.2584], ["H", 0.0, 0.8333, 0.2584], ["H", 0.0, 0.3333, 0.2584], ["O", 0.3448, 0.4509, 0.6853], ["O", 0.56, 0.5042, 0.8072], ["O", 0.3271, 0.7163, 0.686], ["O", 0.3444, 0.6845, 0.9637], ["Al", 0.8609, 0.4412, 0.9386], ["O", 0.6577, 0.2959, 0.6369], ["O", 0.4116, 0.4195, 0.8687], ["O", 0.9179, 0.6837, 0.8687], ["O", 0.7792, 0.2819, 0.6839], ["O", 0.1132, 0.6092, 0.8672], ["O", 0.8367, 0.1465, 0.9646], ["Ge", 0.8348, 0.6096, 0.831], ["Al", 0.0005, 0.7857, 0.9427], ["O", 0.0624, 0.1547, 0.9182], ["Al", 0.0431, 0.6044, 0.7823], ["O", 0.0772, 0.4292, 0.6855], ["Al", 0.1183, 0.7744, 0.8847], ["Ge", 0.1946, 0.9367, 0.7157], ["O", 0.5676, 0.616, 0.7453], ["Al", 0.6653, 0.9197, 0.874], ["O", 0.4553, 0.8676, 0.7372], ["Al", 0.7629, 0.0734, 0.7131], ["O", 0.1483, 0.7562, 0.7258], ["O", 0.926, 0.4697, 0.7539], ["Al", 0.3729, 0.7436, 0.9277], ["O", 0.1596, 0.2036, 0.7114], ["O", 0.2787, 0.5594, 0.8255], ["O", 0.1208, 0.9823, 0.747], ["O", 0.8169, 0.9217, 0.8887], ["O", 0.0326, 0.0878, 0.7828], ["O", 0.6234, 0.997, 0.6834], ["O", 0.1044, 0.9253, 0.6846], ["O", 0.9823, 0.9914, 0.6358], ["O", 0.9423, 0.6087, 0.6885], ["O", 0.0151, 0.9896, 0.9651], ["O", 0.2497, 0.9348, 0.8651], ["O", 0.9342, 0.2245, 0.7336], ["Al", 0.8504, 0.189, 0.826], ["Al", 0.4312, 0.7313, 0.8257], ["O", 0.0574, 0.8857, 0.9095], ["O", 0.1312, 0.3898, 0.8713], ["Al", 0.9278, 0.4484, 0.6728], ["O", 0.56, 0.7767, 0.7973], ["O", 0.9803, 0.5147, 0.8159], ["Al", 0.2228, 0.3003, 0.8621], ["O", 0.7832, 0.1384, 0.9146], ["O", 0.1259, 0.1055, 0.8658], ["O", 0.5094, 0.0016, 0.6378], ["Al", 0.6623, 0.6718, 0.9465], ["Ge", 0.7261, 0.7673, 0.7149], ["O", 0.1962, 0.3627, 0.6383], ["O", 0.5537, 0.8603, 0.9147], ["O", 0.664, 0.8511, 0.6391], ["O", 0.5211, 0.5258, 0.9636], ["Ge", 0.4839, 0.0381, 0.7432], ["Al", 0.0031, 0.8907, 0.7815], ["Al", 0.836, 0.2706, 0.7573], ["Al", 0.5063, 0.8107, 0.6679], ["Al", 0.9985, 0.0014, 0.8938], ["Al", 0.6159, 0.6509, 0.7828], ["Al", 0.0398, 0.2627, 0.7011], ["O", 0.9787, 0.7181, 0.7707], ["O", 0.2268, 0.7237, 0.7827], ["O", 0.1598, 0.9443, 0.809], ["Al", 0.2964, 0.7194, 0.7251], ["O", 0.2592, 0.316, 0.7664], ["O", 0.3402, 0.5806, 0.9077], ["O", 0.1321, 0.2995, 0.9639], ["Al", 0.2322, 0.0667, 0.8402], ["O", 0.7346, 0.3718, 0.904], ["O", 0.2743, 0.2615, 0.8263], ["O", 0.1448, 0.8223, 0.965], ["O", 0.8112, 0.1404, 0.6357], ["Al", 0.6668, 0.9971, 0.9414], ["Al", 0.4928, 0.3771, 0.8363], ["Al", 0.4821, 0.5927, 0.8857], ["O", 0.6714, 0.1554, 0.737], ["O", 0.8411, 0.2899, 0.8543], ["Al", 0.4372, 0.0164, 0.8545], ["O", 0.9965, 0.4027, 0.9193], ["Ge", 0.0995, 0.4826, 0.839], ["O", 0.9941, 0.4908, 0.6373], ["O", 0.9939, 0.5111, 0.9664], ["O", 0.8366, 0.6652, 0.6376], ["O", 0.1219, 0.8036, 0.6389], ["Al", 0.2488, 0.5386, 0.6676], ["O", 0.5599, 0.7095, 0.6946], ["O", 0.5308, 0.0021, 0.9629], ["O", 0.331, 0.1936, 0.6392], ["O", 0.0415, 0.3028, 0.8182], ["O", 0.4198, 0.0509, 0.777], ["O", 0.6774, 0.8381, 0.9627], ["Ge", 0.6702, 0.1515, 0.6569], ["O", 0.7597, 0.9271, 0.7324], ["Al", 0.298, 0.8957, 0.7966], ["O", 0.7062, 0.3524, 0.9627], ["Al", 0.1532, 0.5316, 0.8987], ["O", 0.829, 0.7005, 0.965], ["Al", 0.7356, 0.9399, 0.7975], ["O", 0.436, 0.1762, 0.8424], ["O", 0.2114, 0.7265, 0.9127], ["Al", 0.9617, 0.2348, 0.9338], ["Ge", 0.7681, 0.5489, 0.8918], ["O", 0.8993, 0.1059, 0.6851], ["O", 0.3599, 0.6653, 0.6376], ["O", 0.6782, 0.4787, 0.8556], ["O", 0.2798, 0.557, 0.7342], ["Al", 0.3516, 0.3544, 0.6543], ["Al", 0.1563, 0.1541, 0.9503], ["O", 0.788, 0.1445, 0.7887], ["Al", 0.8426, 0.9706, 0.6584], ["O", 0.8349, 0.8238, 0.68], ["Al", 0.1622, 0.2659, 0.7989], ["O", 0.5295, 0.7401, 0.8601], ["O", 0.6441, 0.6133, 0.9076], ["Ge", 0.1368, 0.1602, 0.7478], ["O", 0.593, 0.052, 0.8732], ["O", 0.3181, 0.1754, 0.9628], ["O", 0.761, 0.001, 0.835], ["O", 0.8166, 0.6836, 0.7277], ["O", 0.4075, 0.888, 0.8267], ["O", 0.3786, 0.0655, 0.7158], ["Al", 0.9453, 0.6354, 0.7318], ["O", 0.8087, 0.8241, 0.7882], ["Al", 0.4279, 0.5594, 0.7186], ["Al", 0.7412, 0.2253, 0.886], ["Ge", 0.9701, 0.7668, 0.6653], ["O", 0.502, 0.4911, 0.6364], ["O", 0.9004, 0.6129, 0.9224]]}, "definitions": "The barrier for holes is the channel's valence edge less the insulator's, and that for electrons is the insulator's conduction edge less the channel's. By our own rule, the glass's valence edge passes over one filled level for every 20 anions, which in oxides usually puts it 0.2 to 0.7 eV under the highest, and with nitrogen can put it further. Its conduction edge passes over up to as many empty levels that are spread over fewer than ten atoms.", "run_times": ["r²SCAN and HSE06 on the channel's crystal (8 atoms): 8 s on 16 vCPUs (Intel Xeon).", "melt, quench and vibrations of the glass with PET-MAD, 6 runs (117 atoms): 2,836 to 7,201 s each on 4 vCPUs (AMD EPYC).", "r²SCAN relaxation of the glass in the DFT code, 6 runs (117 atoms): 116 to 403 s each on 16 vCPUs (AMD EPYC, Intel Xeon).", "levels of the glass in the DFT code, once with HSE06 and twice with dielectric-dependent PBE0, 6 runs (117 atoms): 180 to 620 s each on 16 vCPUs (AMD EPYC, Intel Xeon).", "melt and quench of the insulator on the channel with PET-MAD, 10 runs (297 atoms): 915 to 1,976 s each on 16 vCPUs (AMD EPYC, Intel Xeon).", "r²SCAN relaxation of the stack in the DFT code, 10 runs (393 atoms): 153 to 537 s each on 16 vCPUs (AMD EPYC, Intel Xeon)."]}